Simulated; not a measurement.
{"material": "amorphous SiO₂/largely crystalline HfO₂ with an oxide layer of 50% Ac and 50% Hg", "family": "dipole layers between amorphous silica and largely crystalline hafnia", "design": {"dopant": "Hg", "codopant": "Ac", "share": 50}, "added_cations_1e14_per_cm2": {"Ac": 3.63, "Hg": 3.63}, "method": "Learned potentials made this structure. NEP89 quenched the two films, and PET-MAD relaxed them, and then, with every mass set to 25 u, melted the middle of the stack at 5000 K, held it at 3200 K for 4.5 ps, cooled it to 1400 K in 9 ps and then to 100 K, and relaxed it. r²SCAN at 500 eV (PAW, Γ point, dipole correction) then relaxed it for up to 12 steps, towards 0.12 eV/Å. Atoms tagged 0 stayed where the potentials put them, and those tagged 2 moved as one body. The undoped stacks' and crystalline oxides' values were calculated beforehand in the DFT code, with the same PAW files. A threshold shift is the vacuum step of a blank, which is the same stack with a layer of HfO₂, less this stack's.", "check_against_measurements": "This method missed its check: for six elements, differences between mean shifts were 0.32 V off, where 0.25 was allowed and predicting no change gives 0.44. That supports a large change's direction, and not its size. The other quantities are unchecked. No measured shift was compared for Ac. No measured shift was compared for Hg.", "limits": "There is no silicon channel, gate metal or fixed charge, and the layer was put at the interface by hand. The potentials have no explicit long-range electrostatics. PET-MAD's energies favour large dipoles more than r²SCAN's do, so it probably exaggerates differences between layers. The slab's free faces can set its gap. The melt's height is fixed by an assumed volume for each oxide, which the added thickness mostly repeats.", "note": "This is one small glass. Its step scatters from glass to glass by 0.6 to 1.2 V, depending on the layer, so only the mean of many is a prediction. A state's shares are as the DFT code divides it among the atoms, and another division would give other shares.", "zero_of_the_shifts": "The blank only adds HfO₂ to HfO₂, which should shift nothing, yet its vacuum step lies 0.26 ± 0.05 V from that of the stack with no layer, for an unknown cause. So the zero of these shifts is unsure by about that much, and those from the blank were mostly more negative than the measured ones.", "r2SCAN": {"vacuum_step_hafnia_less_silica_eV": -0.81, "slab_gap_eV": 1.94, "highest_filled_state_shares": {"O": 0.94, "Si": 0.0, "Hf": 0.04, "Ac": 0.01, "Hg": 0.0}, "lowest_empty_state_shares": {"O": 0.48, "Si": 0.02, "Hf": 0.02, "Ac": 0.01, "Hg": 0.47}, "threshold_shift_V": -0.783, "largest_force_left_eV_per_angstrom": 1.791, "dopants": {"Ac": {"effective_coordination_number": 4.87, "oxygen_bond_angstrom": 2.472, "share_of_its_oxygens_on_Si": 0.53, "share_of_its_oxygens_on_Hf": 0.53}, "Hg": {"effective_coordination_number": 3.2, "oxygen_bond_angstrom": 2.196, "share_of_its_oxygens_on_Si": 0.6, "share_of_its_oxygens_on_Hf": 0.4}}, "Si_O_Si_bridges": 41, "oxygens_on_one_Si": 14, "O_O_bonds": 0}, "structure_from_the_learned_potentials": {"cell_angstrom": [10.5, 10.5, 30.0], "elements": "O O O Si O O Si O O Si Si Si O O Si Si O Si O Si O Si Si Si O O Si O Si O O O Si Si O O Si O O Si O O Si O O O O O O O O O O Si O Si Si O O Si O O O O O O O O Si O O O O O O O Hf Hf Hf Hf Hf Hf O Hf O Hf O O O O Hf O Hf O O O Hf O O Hf O O O O O O Hf Hf O O O O Hf Hf O O O O O O O O O O Hf O O O O O Hf Hf Hf Hf O Hf O Hf O O O O O Hf O O Ac Ac O O Hg O O O Hg Ac Ac Hg O O O Hg", "tags": "100100001000001110111101111100100010100001000010111100110001100001110101211222212111111212221122221122111111212121212111212221212211222212121221111111111111111111", "positions_angstrom": [[3.34, 9.407, 12.51], [1.394, 6.51, 7.673], [8.62, 4.161, 5.416], [0.554, 6.774, 11.242], [8.257, 10.079, 8.955], [5.277, 7.773, 5.887], [3.845, 8.242, 6.455], [9.301, 0.424, 6.854], [5.201, 8.384, 10.306], [4.896, 7.31, 9.166], [1.675, 0.043, 9.041], [8.517, 4.153, 8.544], [9.757, 8.275, 7.587], [2.667, 0.768, 8.004], [7.658, 0.672, 10.137], [9.168, 4.363, 15.333], [9.085, 3.83, 13.82], [6.628, 7.547, 6.741], [4.175, 6.062, 9.903], [4.244, 8.223, 13.228], [4.076, 2.332, 10.186], [8.192, 5.949, 11.275], [4.367, 3.67, 6.458], [6.449, 8.588, 11.334], [0.97, 0.048, 13.0], [5.281, 2.413, 15.672], [6.199, 1.015, 15.629], [1.071, 8.18, 11.853], [2.022, 5.938, 6.29], [6.277, 7.185, 8.308], [6.897, 10.115, 11.123], [3.202, 4.806, 6.324], [3.911, 0.792, 6.994], [8.727, 9.536, 7.505], [6.609, 1.942, 9.712], [3.847, 7.892, 8.059], [1.803, 9.635, 12.002], [3.892, 2.138, 6.036], [4.679, 3.568, 8.048], [0.535, 7.675, 8.394], [0.061, 2.708, 6.584], [7.638, 1.605, 15.124], [7.195, 4.681, 6.086], [7.486, 8.92, 6.674], [1.434, 8.998, 8.637], [0.747, 5.16, 5.574], [9.854, 1.071, 17.431], [3.81, 9.864, 6.213], [0.012, 7.057, 9.755], [8.791, 1.338, 11.057], [7.616, 7.478, 11.011], [4.477, 2.112, 12.86], [7.202, 4.192, 7.624], [10.064, 4.243, 6.235], [6.651, 0.801, 17.202], [3.458, 5.778, 11.35], [5.148, 2.332, 8.976], [7.341, 6.294, 6.025], [0.371, 0.977, 8.84], [3.57, 2.773, 11.681], [2.012, 10.466, 10.602], [2.702, 7.331, 5.701], [9.688, 4.899, 7.687], [8.979, 2.593, 8.66], [5.714, 4.137, 5.608], [1.829, 5.755, 11.211], [4.04, 4.359, 11.854], [8.331, 4.962, 9.933], [9.943, 1.676, 7.709], [3.845, 6.807, 12.508], [5.21, 1.019, 7.99], [5.817, 8.429, 12.823], [9.996, 0.818, 24.584], [9.984, 9.554, 20.99], [2.259, 3.606, 16.053], [1.246, 3.211, 22.568], [2.999, 4.628, 23.05], [1.246, 1.965, 24.156], [8.252, 7.21, 24.159], [8.293, 2.271, 17.127], [6.498, 4.629, 23.049], [8.438, 3.227, 20.434], [4.732, 9.531, 18.873], [8.39, 7.954, 20.228], [7.634, 4.122, 15.983], [3.285, 0.585, 19.344], [3.293, 1.732, 17.63], [8.258, 8.459, 22.577], [8.311, 9.492, 18.966], [1.248, 5.738, 22.769], [9.999, 9.874, 23.062], [1.25, 8.46, 22.576], [1.251, 3.058, 20.429], [10.276, 7.089, 20.279], [10.002, 8.506, 24.539], [2.998, 8.508, 24.532], [8.247, 1.963, 24.154], [2.996, 3.261, 24.525], [9.657, 5.794, 15.809], [4.044, 3.447, 16.803], [9.997, 3.259, 24.53], [4.747, 0.49, 22.766], [1.032, 9.374, 18.87], [1.32, 1.326, 19.065], [6.355, 7.153, 20.032], [9.987, 3.194, 16.211], [4.711, 8.225, 20.458], [1.195, 2.205, 17.102], [4.749, 5.742, 22.761], [10.032, 1.874, 20.676], [6.495, 3.259, 24.52], [2.937, 4.439, 20.942], [2.996, 9.876, 23.058], [6.533, 0.097, 19.167], [3.002, 6.065, 24.578], [6.536, 4.102, 20.856], [8.25, 0.486, 22.77], [10.028, 4.381, 20.898], [3.021, 1.998, 20.718], [8.317, 3.91, 18.494], [2.997, 0.82, 24.581], [4.99, 5.107, 15.874], [1.245, 0.488, 22.771], [4.745, 3.216, 22.566], [6.497, 9.877, 23.058], [8.479, 6.868, 18.523], [6.499, 6.066, 24.577], [7.998, 1.545, 19.278], [8.253, 3.211, 22.568], [8.25, 5.739, 22.766], [10.003, 0.29, 19.365], [4.599, 3.373, 20.443], [4.746, 1.966, 24.15], [4.75, 7.212, 24.156], [9.998, 6.064, 24.582], [9.999, 4.626, 23.054], [4.745, 4.178, 18.564], [1.249, 7.211, 24.16], [5.18, 1.525, 19.688], [6.5, 8.508, 24.53], [3.016, 9.71, 20.939], [4.748, 8.464, 22.574], [6.495, 0.819, 24.578], [1.355, 8.277, 20.471], [1.651, 7.313, 16.708], [9.728, 6.105, 11.901], [10.358, 2.111, 12.528], [6.349, 3.694, 13.695], [1.994, 2.671, 11.854], [3.805, 8.202, 14.75], [1.568, 9.242, 16.109], [5.384, 10.438, 14.844], [1.134, 3.794, 18.56], [6.452, 9.646, 20.952], [3.373, 0.768, 14.338], [6.652, 5.644, 17.896], [0.122, 5.931, 17.988], [9.063, 9.05, 14.767], [7.173, 5.235, 12.257], [3.034, 7.251, 20.028], [1.621, 0.736, 15.67], [3.386, 6.415, 16.002]]}, "structure_after_r2SCAN": {"cell_angstrom": [10.5, 10.5, 30.0], "elements": "O O O Si O O Si O O Si Si Si O O Si Si O Si O Si O Si Si Si O O Si O Si O O O Si Si O O Si O O Si O O Si O O O O O O O O O O Si O Si Si O O Si O O O O O O O O Si O O O O O O O Hf Hf Hf Hf Hf Hf O Hf O Hf O O O O Hf O Hf O O O Hf O O Hf O O O O O O Hf Hf O O O O Hf Hf O O O O O O O O O O Hf O O O O O Hf Hf Hf Hf O Hf O Hf O O O O O Hf O O Ac Ac O O Hg O O O Hg Ac Ac Hg O O O Hg", "tags": "100100001000001110111101111100100010100001000010111100110001100001110101211222212111111212221122221122111111212121212111212221212211222212121221111111111111111111", "positions_angstrom": [[3.258, 9.378, 12.742], [1.394, 6.51, 7.673], [8.62, 4.161, 5.416], [0.597, 6.766, 11.24], [8.257, 10.079, 8.955], [5.277, 7.773, 5.887], [3.845, 8.242, 6.455], [9.301, 0.424, 6.854], [5.186, 8.376, 10.307], [4.896, 7.31, 9.166], [1.675, 0.043, 9.041], [8.517, 4.153, 8.544], [9.757, 8.275, 7.587], [2.667, 0.768, 8.004], [7.592, 0.626, 10.087], [9.528, 4.025, 15.428], [9.36, 3.718, 13.876], [6.628, 7.547, 6.741], [4.209, 6.028, 9.873], [4.248, 8.105, 13.272], [4.146, 2.304, 10.229], [8.24, 5.966, 11.265], [4.367, 3.67, 6.458], [6.433, 8.555, 11.334], [0.817, 0.134, 12.848], [5.9, 1.989, 15.734], [6.77, 0.586, 15.584], [1.101, 8.178, 11.866], [2.022, 5.938, 6.29], [6.277, 7.185, 8.308], [6.822, 10.107, 11.107], [3.202, 4.806, 6.324], [3.911, 0.792, 6.994], [8.727, 9.536, 7.505], [6.624, 1.938, 9.663], [3.847, 7.892, 8.059], [1.808, 9.624, 12.024], [3.892, 2.138, 6.036], [4.679, 3.568, 8.048], [0.535, 7.675, 8.394], [0.061, 2.708, 6.584], [8.287, 1.067, 15.066], [7.195, 4.681, 6.086], [7.486, 8.92, 6.674], [1.434, 8.998, 8.637], [0.747, 5.16, 5.574], [10.407, 0.705, 17.349], [3.81, 9.864, 6.213], [0.036, 7.065, 9.768], [8.733, 1.29, 10.982], [7.641, 7.484, 11.018], [4.83, 2.167, 12.93], [7.202, 4.192, 7.624], [10.064, 4.243, 6.235], [7.284, 0.354, 17.146], [3.479, 5.733, 11.309], [5.148, 2.332, 8.976], [7.341, 6.294, 6.025], [0.371, 0.977, 8.84], [3.858, 2.759, 11.77], [2.059, 10.422, 10.618], [2.702, 7.331, 5.701], [9.688, 4.899, 7.687], [8.979, 2.593, 8.66], [5.714, 4.137, 5.608], [1.84, 5.706, 11.145], [4.155, 4.372, 11.844], [8.372, 4.974, 9.93], [9.943, 1.676, 7.709], [3.744, 6.811, 12.444], [5.21, 1.019, 7.99], [5.796, 8.303, 12.801], [10.6, 0.397, 24.563], [10.598, 9.192, 20.962], [2.864, 3.014, 15.885], [1.851, 2.79, 22.547], [3.603, 4.208, 23.028], [1.851, 1.545, 24.134], [8.857, 6.79, 24.138], [8.806, 1.934, 17.244], [7.103, 4.209, 23.027], [9.047, 2.837, 20.443], [5.316, 9.134, 18.833], [8.937, 7.622, 20.309], [8.062, 3.573, 16.086], [3.887, 0.178, 19.3], [3.849, 1.262, 17.517], [8.862, 8.039, 22.555], [8.895, 9.12, 18.958], [1.852, 5.318, 22.747], [10.604, 9.454, 23.041], [1.854, 8.04, 22.554], [1.86, 2.609, 20.425], [10.842, 6.718, 20.382], [10.607, 8.086, 24.517], [3.602, 8.088, 24.511], [8.852, 1.543, 24.133], [3.6, 2.84, 24.503], [9.78, 5.466, 16.043], [4.608, 3.041, 16.826], [10.601, 2.839, 24.508], [5.352, 0.07, 22.744], [1.568, 8.922, 18.816], [1.91, 0.882, 19.013], [6.885, 6.774, 20.035], [10.489, 2.91, 16.199], [5.27, 7.836, 20.457], [1.761, 1.836, 17.101], [5.354, 5.322, 22.74], [10.616, 1.463, 20.606], [7.1, 2.839, 24.498], [3.543, 4.007, 20.904], [3.6, 9.456, 23.037], [7.101, -0.321, 19.133], [3.607, 5.645, 24.556], [7.138, 3.671, 20.81], [8.854, 0.066, 22.748], [10.662, 3.972, 20.836], [3.632, 1.578, 20.678], [9.008, 3.578, 18.518], [3.602, 0.4, 24.559], [5.434, 4.689, 15.754], [1.85, 0.068, 22.75], [5.35, 2.796, 22.544], [7.102, 9.457, 23.036], [9.039, 6.495, 18.679], [7.104, 5.646, 24.555], [8.526, 1.192, 19.248], [8.858, 2.79, 22.546], [8.855, 5.319, 22.744], [10.588, -0.145, 19.319], [5.218, 2.956, 20.428], [5.351, 1.545, 24.128], [5.355, 6.792, 24.134], [10.603, 5.644, 24.56], [10.604, 4.205, 23.032], [5.318, 3.767, 18.54], [1.854, 6.791, 24.139], [5.766, 1.135, 19.6], [7.105, 8.088, 24.508], [3.586, 9.328, 20.89], [5.353, 8.044, 22.552], [7.1, 0.399, 24.557], [1.939, 7.869, 20.466], [2.17, 6.784, 16.802], [9.783, 6.071, 11.888], [10.504, 2.464, 11.961], [6.534, 3.778, 13.88], [2.324, 2.525, 12.043], [4.016, 7.874, 14.804], [2.246, 8.765, 16.262], [5.849, 10.147, 14.768], [1.836, 3.345, 18.509], [7.069, 9.26, 20.919], [3.863, 0.744, 14.288], [7.259, 5.32, 17.896], [0.602, 5.434, 18.145], [10.451, 10.683, 14.85], [7.292, 5.194, 12.268], [3.607, 6.853, 20.033], [2.066, 0.254, 15.565], [3.858, 5.958, 16.135]]}, "run_times": ["melt and quench of 2 cells with the learned potential PET-MAD, 64 runs (162 atoms): 2,187 to 12,971 s each on 4 vCPUs (AMD EPYC, Intel Xeon).", "r²SCAN relaxation, 117 runs (162 atoms): 395 to 4,771 s each on 16 vCPUs (AMD EPYC, Intel Xeon).", "HSE06 single point (162 atoms): 1,364 s on 16 vCPUs (AMD EPYC)."]}